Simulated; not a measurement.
{"material": "amorphous La₂O₃", "defect": "interstitial N", "method": "These results are calculated by density functional theory, in the hybrid HSE06 unless a key names another functional. The film is modelled by 6 periodic cells, with no surface, which were chosen from 9 for a low energy and a wide gap. First the learned potential PET-MAD-S 1.6 quenched them from the melt at about 400 K/ps, with springs to keep hot anions from pairing. r²SCAN then aged each by keeping whichever of over 100 local disturbances lowered it, and r²SCAN+rVV10 relaxed it to zero stress. Plain r²SCAN then relaxed its atoms once more. Each site is a random hollow of a cell. The film only relaxes about the defect, and isn't melted or annealed with it, so an impurity that was there during growth may be bonded otherwise. The search can move the defect by a bond or more, and to another place at each charge. Our plane-wave PAW DFT code relaxed each charge at fixed volume and spin, first in r²SCAN (500 eV) from distorted starts and from the neighbouring charges' structures, and then in HSE06 (450 eV) from the best of those, at Γ. Spin–orbit coupling and zero-point motion are left out. Charged cells have Kumagai and Oba's correction, and vertical levels that of Gake et al., both in our own code, with the film's dielectric constants from perturbation theory in r²SCAN, at Γ in one to three of its cells.", "known_error": "In our tests, mostly on vacancies, H and main-group guests in oxides and nitrides, a site's thermodynamic level in HSE06 moved by 0.05 eV in VASP at the same structures (root mean square), by 0.2 in a cell four times as large, and by 0.2 with 60% more starts, which moved a mean of six sites by 0.1. Most hardly moved, and a few by 1 eV or more. Those starts moved HSE06's vertical levels by 0.4 eV, and formation energies in both HSE06 and r²SCAN by 0.2, apart from two sites in Si₃N₄. Where we compared them, HSE06's gaps of such cells lay from about 1.5 eV under measured ones (SiO₂ and AlN) to about 1 over (Nb₂O₅), so whether a level near an edge is in a real film's gap isn't settled.", "check_against_measurements": "In HSE06, eleven vertical levels in amorphous oxides were 0.9 eV from measured absorption, photoemission and detrapping energies (root mean square), which misses our bar of 0.6, though an absorption also has the attraction that these leave out. The error in a change was 1.2 eV, against 2.1 for predicting none. HSE06's thermodynamic levels in two silicate glasses failed against redox potentials in melts: under 80% of pairs were in order, and changes were worse than predicting none. A melt compensates each charge and these cells don't, and the errors follow the defect's charge, by about 1 eV for each unit.", "definitions": "A level is the Fermi level at which two relaxed charges are equal in energy, whatever barrier lies between them. A vertical level keeps the atoms of its first charge, and has no attraction between electron and hole. Each method's edges are its own highest filled and lowest empty levels of the same cell with nothing added. They can be tail states, and they and the film's own traps can lie on the miscoordinated atoms that a fast quench leaves. U is the level at which a charge gains an electron less that at which it loses one. It is given only at sites where every carrier is on or beside the defect, so its mean needn't be the difference of the mean levels. A carrier counts as spread if under about half of it lies in a sphere of 15 atoms' volume. So small a cell can't hold a shallow, hydrogen-like state. A state with no unpaired electron is spin-restricted. Each method has its own state of each charge, which is the lowest that it found, except that one with a spread carrier has to be 0.7 eV lower to count, and one with a carrier trapped elsewhere 0.5 eV. Charges that weren't tried can be lower, as the film itself can trap further carriers. A bond is any contact within 0.45 Å of the covalent radii's sum that no third atom bridges at over 80°. Formation energies have the Fermi level at the method's own valence edge, and exchange atoms with N₂ molecules. They leave out what the glass itself gained, where undoing the defect shows a gain. An atom's spin or share is that in its Voronoi cell.", "charges_tried": ["+1", "0", "−1", "−2", "−3"], "site": "3 of 6", "place_angstrom": [1.03, 5.17, 0.53], "the_host_cells_atoms_by_number_of_bonds_in_r2scan": {"La": {"5": 4, "6": 26, "7": 11, "8": 1}, "O": {"3": 3, "4": 49, "5": 10, "6": 1}}, "structure_before_relaxing_made_from_the_r2scan_host": {"lattice_angstrom": [[12.016, 0.162, -0.108], [0.164, 12.496, -0.089], [-0.107, -0.09, 12.37]], "positions_angstrom": {"La1": [8.09, 1.04, 2.44], "La2": [10.42, 8.41, 5.29], "La3": [-0.1, 2.39, 2.33], "La4": [3.98, 11.62, 10.92], "La5": [6.99, 3.82, 8.95], "La6": [6.84, 1.63, 11.67], "La7": [10.46, 0.33, 5.22], "La8": [6.87, 6.96, 11.58], "La9": [8.24, 8.17, 2.29], "La10": [6.95, 2.65, 5.37], "La11": [9.88, 7.03, 9.17], "La12": [1.73, 8.96, 7.64], "La13": [0.61, 5.46, 6.5], "La14": [4.09, 5.59, 7.23], "La15": [5.44, 10.59, 2.0], "La16": [4.31, 4.54, 11.42], "La17": [10.5, 10.83, 1.85], "La18": [5.06, 8.24, 4.88], "La19": [2.74, 5.06, 3.24], "La20": [1.53, 2.1, 5.25], "La21": [10.28, 0.56, 11.14], "La22": [1.36, 2.12, 11.33], "La23": [0.82, 9.83, 11.17], "La24": [10.09, 4.97, 3.71], "La25": [1.81, 8.53, 3.94], "La26": [10.39, 3.1, 8.25], "La27": [7.29, 0.26, 8.06], "La28": [10.23, 10.38, 8.37], "La29": [7.69, 10.49, 11.68], "La30": [0.91, -0.04, 8.38], "La31": [6.61, 9.13, 8.41], "La32": [4.17, 1.62, 1.96], "La33": [3.94, 2.12, 8.11], "La34": [3.46, 7.8, 0.71], "La35": [1.84, 11.6, 1.88], "La36": [6.62, 4.45, 1.97], "La37": [7.77, 6.21, 6.21], "La38": [7.89, 10.69, 4.97], "La39": [4.38, 11.75, 5.57], "La40": [9.56, 4.2, 12.11], "La41": [11.58, 7.22, 1.03], "La42": [1.01, 6.06, 10.17], "O43": [9.82, 9.05, 0.65], "O44": [1.26, 7.61, 11.94], "O45": [11.86, 8.51, 9.18], "O46": [8.92, 2.59, 10.29], "O47": [5.72, 7.41, 7.06], "O48": [6.34, 10.86, 6.94], "O49": [0.58, 9.56, 2.28], "O50": [10.22, 6.06, 5.81], "O51": [6.15, 2.35, 3.12], "O52": [3.91, 8.79, 2.81], "O53": [0.32, 0.38, 3.64], "O54": [2.62, 3.73, 6.58], "O55": [11.26, 2.4, 12.38], "O56": [11.62, 11.53, 9.78], "O57": [3.37, 6.47, 4.98], "O58": [8.02, 0.51, 4.67], "O59": [4.53, 4.22, 9.1], "O60": [2.13, 6.62, 8.14], "O61": [2.72, 0.95, 9.76], "O62": [5.93, 1.59, 9.54], "O63": [8.09, 8.43, 10.17], "O64": [5.25, 2.86, 0.33], "O65": [6.81, 4.64, 11.18], "O66": [5.87, 10.48, 10.16], "O67": [5.72, 10.38, 4.26], "O68": [11.59, 5.16, 8.44], "O69": [8.32, 2.35, 7.31], "O70": [7.88, 10.73, 2.4], "O71": [11.08, 4.86, 1.6], "O72": [0.34, 4.13, 4.52], "O73": [11.8, 1.82, 9.55], "O74": [8.12, 6.11, 1.14], "O75": [1.67, 6.81, 2.33], "O76": [3.26, 9.58, 5.79], "O77": [7.74, 4.77, 4.2], "O78": [6.17, 4.46, 6.73], "O79": [0.59, 7.74, 5.82], "O80": [8.89, 12.37, 12.69], "O81": [10.71, 6.13, 11.22], "O82": [5.46, 1.21, 6.56], "O83": [3.86, 12.18, 3.16], "O84": [8.54, 5.4, 8.36], "O85": [1.99, 4.29, 11.29], "O86": [2.57, 0.61, 6.73], "O87": [9.27, 11.73, 6.82], "O88": [14.35, 10.63, 9.37], "O89": [2.57, 0.74, 0.43], "O90": [5.75, -0.14, 0.42], "O91": [3.02, 10.16, 12.54], "O92": [4.43, 5.47, 1.65], "O93": [7.6, 8.12, 4.58], "O94": [12.02, 11.83, 0.25], "O95": [8.65, 11.66, 9.81], "O96": [4.6, 6.82, 11.29], "O97": [10.21, 10.54, 4.2], "O98": [9.96, 2.22, 3.42], "O99": [6.44, 8.77, 0.72], "O100": [10.35, 7.37, 3.17], "O101": [0.09, 10.6, 7.09], "O102": [2.34, 2.74, 2.95], "O103": [8.15, 2.97, 0.99], "O104": [11.69, 1.76, 6.62], "O105": [8.92, 8.48, 7.31], "N106": [1.03, 5.17, 0.53]}}, "gap_in_hse06_ev": 4.67, "gap_in_r2scan_ev": 3.67, "levels": [{"charges": "+1/0", "above_valence_edge_in_hse06_ev": 2.11, "below_conduction_edge_in_hse06_ev": 2.55, "above_valence_edge_in_r2scan_ev": 1.31}, {"charges": "0/−1", "above_valence_edge_in_hse06_ev": 2.44, "below_conduction_edge_in_hse06_ev": 2.23, "above_valence_edge_in_r2scan_ev": 1.59}, {"charges": "−1/−2", "above_valence_edge_in_hse06_ev": 2.99, "below_conduction_edge_in_hse06_ev": 1.68, "above_valence_edge_in_r2scan_ev": 2.28}, {"charges": "−2/−3", "above_valence_edge_in_hse06_ev": 2.34, "below_conduction_edge_in_hse06_ev": 2.33, "above_valence_edge_in_r2scan_ev": 1.62}, {"charges": "−1/−3", "above_valence_edge_in_hse06_ev": 2.66, "below_conduction_edge_in_hse06_ev": 2.0, "above_valence_edge_in_r2scan_ev": 1.95}], "vertical_levels": [{"from_charge": "+1", "to_charge": "0", "above_valence_edge_in_hse06_ev": 3.59, "below_conduction_edge_in_hse06_ev": 1.08}, {"from_charge": "0", "to_charge": "+1", "above_valence_edge_in_hse06_ev": 0.53, "below_conduction_edge_in_hse06_ev": 4.14}, {"from_charge": "0", "to_charge": "−1", "above_valence_edge_in_hse06_ev": 3.85, "below_conduction_edge_in_hse06_ev": 0.82}, {"from_charge": "−1", "to_charge": "0", "above_valence_edge_in_hse06_ev": 0.98, "below_conduction_edge_in_hse06_ev": 3.68}, {"from_charge": "−2", "to_charge": "−1", "above_valence_edge_in_hse06_ev": 0.58, "below_conduction_edge_in_hse06_ev": 4.08}, {"from_charge": "−2", "to_charge": "−3", "above_valence_edge_in_hse06_ev": 3.31, "below_conduction_edge_in_hse06_ev": 1.35}, {"from_charge": "−3", "to_charge": "−2", "above_valence_edge_in_hse06_ev": 1.37, "below_conduction_edge_in_hse06_ev": 3.3}], "u_by_charge_in_hse06_ev": {"0": 0.33, "−1": 0.55, "−2": -0.65}, "states_in_hse06": [{"charge": "+1", "unpaired_electrons": 2, "carriers": "on or beside the defect", "lowest_of_the_charges_tried_at_fermi_levels": "below 2.11 eV", "formation_energy_in_hse06_ev": 0.53, "formation_energy_in_r2scan_ev": 1.17, "correction_included_in_hse06_ev": 0.13, "bonds_of_the_added_N": "O at 1.24, La at 2.71, La at 2.76, La at 2.89 Å", "new_bonds_between_anions": ["O92–N106 at 1.24 Å"], "atoms_with_most_spin": [{"atom": "N106", "spin": 1.25}, {"atom": "O92", "spin": 0.6, "from_the_added_atom_angstrom": 1.2, "bonds": "N at 1.24, La at 2.65, La at 2.71, La at 3.05 Å"}], "other_minima": [{"uncorrected_energy_over_this_in_hse06_ev": 0.74, "unpaired_electrons": 0}], "unpaired_electrons_tried_in_either_method": [0, 2], "starts": {"HSE06": 2, "r²SCAN": 27}, "largest_force_ev_per_angstrom": 0.043, "relaxed_positions_of_atoms_that_moved_over_0.15_angstrom": {"La3": [0.09, 2.3, 2.23], "La4": [4.04, 11.51, 10.76], "La13": [0.56, 5.51, 6.64], "La19": [2.37, 5.12, 3.56], "La34": [3.26, 8.01, 0.75], "La36": [6.78, 4.34, 2.04], "O51": [6.27, 2.25, 3.1], "O52": [3.76, 9.03, 2.78], "O53": [0.48, 0.38, 3.7], "O58": [8.16, 0.56, 4.67], "O64": [5.2, 3.1, 0.5], "O77": [7.87, 4.61, 4.21], "O80": [8.64, 12.45, 12.5], "O89": [2.05, 1.18, 0.9], "O90": [5.45, -0.02, 0.35], "O91": [2.9, 10.27, 12.44], "O92": [5.59, 6.62, 2.88], "O95": [8.67, 11.51, 9.7], "O96": [4.51, 6.71, 11.66], "O98": [10.14, 2.14, 3.28], "O102": [2.53, 2.88, 3.22], "N106": [4.66, 6.02, 2.31]}}, {"charge": "0", "unpaired_electrons": 1, "carriers": "on or beside the defect", "lowest_of_the_charges_tried_at_fermi_levels": "above 2.11 eV and below 2.44 eV", "formation_energy_in_hse06_ev": 2.64, "formation_energy_in_r2scan_ev": 2.48, "bonds_of_the_added_N": "O at 1.35, La at 2.52, La at 2.64, La at 2.79, La at 2.84 Å", "new_bonds_between_anions": ["O92–N106 at 1.36 Å"], "atoms_with_most_spin": [{"atom": "N106", "spin": 0.66}, {"atom": "O92", "spin": 0.27, "from_the_added_atom_angstrom": 1.4, "bonds": "N at 1.35, La at 2.50, La at 2.53, La at 2.89 Å"}], "other_minima": [{"uncorrected_energy_over_this_in_hse06_ev": 0.08, "unpaired_electrons": 1}], "unpaired_electrons_tried_in_either_method": [1, 3], "starts": {"HSE06": 2, "r²SCAN": 28}, "largest_force_ev_per_angstrom": 0.03, "relaxed_positions_of_atoms_that_moved_over_0.15_angstrom": {"La1": [8.38, 1.18, 2.45], "La2": [10.29, 8.33, 5.27], "La3": [0.17, 2.42, 2.25], "La4": [4.08, 11.48, 10.73], "La7": [10.66, 0.08, 5.35], "La19": [2.62, 5.2, 3.44], "La31": [6.7, 9.05, 8.26], "La32": [4.16, 1.71, 2.12], "La34": [3.32, 7.94, 0.72], "O51": [6.31, 2.25, 3.1], "O52": [3.81, 8.91, 2.78], "O57": [3.13, 6.57, 5.18], "O58": [8.28, 0.56, 4.66], "O66": [5.9, 10.38, 10.0], "O72": [0.49, 4.27, 4.56], "O77": [7.88, 4.63, 4.25], "O79": [0.49, 7.84, 5.87], "O89": [2.11, 1.24, 0.94], "O90": [5.71, -0.29, 0.18], "O91": [2.95, 10.28, 12.45], "O92": [4.99, 5.93, 2.95], "O96": [4.49, 6.81, 11.4], "O98": [10.17, 2.41, 3.22], "O101": [0.07, 10.8, 7.02], "O102": [2.61, 2.89, 3.3], "N106": [4.56, 5.63, 1.7]}}, {"charge": "−1", "unpaired_electrons": 0, "carriers": "on or beside the defect", "lowest_of_the_charges_tried_at_fermi_levels": "above 2.44 eV and below 2.66 eV", "formation_energy_in_hse06_ev": 5.09, "formation_energy_in_r2scan_ev": 4.07, "correction_included_in_hse06_ev": 0.01, "bonds_of_the_added_N": "O at 1.50, La at 2.45, La at 2.47, La at 2.63, La at 2.65 Å", "new_bonds_between_anions": ["O92–N106 at 1.50 Å"], "unpaired_electrons_tried_in_either_method": [0, 2], "starts": {"HSE06": 1, "r²SCAN": 34}, "largest_force_ev_per_angstrom": 0.012, "relaxed_positions_of_atoms_that_moved_over_0.15_angstrom": {"La1": [8.34, 1.23, 2.44], "La2": [10.27, 8.34, 5.26], "La3": [0.17, 2.41, 2.28], "La4": [4.11, 11.48, 10.7], "La7": [10.63, 0.08, 5.34], "La18": [5.0, 8.11, 4.66], "La19": [2.8, 5.19, 3.4], "La31": [6.7, 9.04, 8.23], "La32": [4.13, 1.76, 2.12], "O47": [5.71, 7.37, 6.9], "O52": [3.7, 9.05, 2.75], "O57": [3.17, 6.58, 5.19], "O58": [8.25, 0.56, 4.65], "O64": [5.12, 2.74, 0.27], "O66": [5.93, 10.39, 9.95], "O77": [7.85, 4.65, 4.26], "O79": [0.47, 7.83, 5.88], "O89": [2.07, 1.24, 0.98], "O90": [5.78, -0.35, 0.12], "O91": [2.96, 10.37, 12.42], "O92": [4.97, 6.25, 2.81], "O98": [10.14, 2.41, 3.22], "O101": [0.06, 10.79, 7.03], "O102": [2.55, 2.87, 3.32], "N106": [4.47, 5.51, 1.6]}}, {"charge": "−2", "unpaired_electrons": 1, "carriers": "on or beside the defect", "formation_energy_in_hse06_ev": 8.07, "formation_energy_in_r2scan_ev": 6.34, "correction_included_in_hse06_ev": 0.05, "bonds_of_the_added_N": "La at 2.35, La at 2.50, La at 2.61, La at 2.68 Å", "atoms_with_most_spin": [{"atom": "N106", "spin": 0.86}], "unpaired_electrons_tried_in_either_method": [1], "starts": {"HSE06": 2, "r²SCAN": 30}, "largest_force_ev_per_angstrom": 0.027, "relaxed_positions_of_atoms_that_moved_over_0.15_angstrom": {"La1": [8.3, 1.26, 2.43], "La3": [0.14, 2.41, 2.25], "La4": [4.13, 11.52, 10.71], "La6": [6.73, 1.52, 11.67], "La7": [10.65, 0.03, 5.4], "La9": [8.08, 8.08, 2.4], "La10": [7.03, 2.55, 5.44], "La16": [4.3, 4.38, 11.51], "La18": [5.16, 8.12, 4.69], "La20": [1.47, 2.16, 5.4], "La31": [6.73, 9.05, 8.23], "La32": [4.12, 1.91, 2.06], "La34": [3.36, 8.0, 0.72], "La36": [6.62, 4.66, 2.34], "La38": [7.87, 10.81, 4.85], "La40": [9.49, 4.11, 12.28], "O52": [3.77, 9.01, 2.75], "O58": [8.37, 0.63, 4.65], "O63": [7.97, 8.26, 10.17], "O64": [4.71, 2.26, -0.18], "O66": [5.89, 10.4, 9.91], "O69": [8.31, 2.25, 7.45], "O71": [11.29, 4.95, 1.57], "O72": [0.43, 4.26, 4.58], "O74": [6.11, 6.82, 3.09], "O76": [3.13, 9.65, 5.76], "O77": [7.95, 4.6, 4.38], "O81": [8.1, 5.93, 13.52], "O87": [9.21, 11.54, 6.81], "O89": [1.99, 1.22, 1.0], "O90": [5.85, -0.46, 0.11], "O91": [2.97, 10.32, 12.44], "O92": [4.31, 4.42, 1.8], "O93": [7.9, 8.33, 4.78], "O96": [4.56, 6.68, 11.7], "O98": [10.06, 2.58, 3.03], "O99": [6.47, 8.89, 0.61], "O101": [0.04, 10.77, 7.04], "O102": [2.42, 2.77, 3.35], "O103": [7.85, 2.99, 0.92], "O105": [9.02, 8.38, 7.47], "N106": [-1.26, 5.99, -1.03]}}, {"charge": "−3", "unpaired_electrons": 0, "lowest_of_the_charges_tried_at_fermi_levels": "above 2.66 eV", "formation_energy_in_hse06_ev": 10.41, "formation_energy_in_r2scan_ev": 7.96, "correction_included_in_hse06_ev": 0.26, "bonds_of_the_added_N": "La at 2.34, La at 2.40, La at 2.44, La at 2.50 Å", "other_minima": [{"uncorrected_energy_over_this_in_hse06_ev": 0.06, "unpaired_electrons": 0}], "unpaired_electrons_tried_in_either_method": [0], "starts": {"HSE06": 2, "r²SCAN": 16}, "largest_force_ev_per_angstrom": 0.03, "relaxed_positions_of_atoms_that_moved_over_0.15_angstrom": {"La1": [8.31, 1.27, 2.42], "La3": [0.13, 2.39, 2.26], "La4": [4.13, 11.56, 10.72], "La7": [10.63, 0.08, 5.36], "La9": [8.08, 8.09, 2.39], "La16": [4.3, 4.4, 11.5], "La18": [5.15, 8.11, 4.66], "La20": [1.48, 2.17, 5.39], "La31": [6.72, 9.06, 8.22], "La32": [4.12, 1.92, 2.04], "La34": [3.35, 8.0, 0.71], "La36": [6.63, 4.67, 2.3], "La38": [7.86, 10.81, 4.86], "O49": [0.57, 9.67, 2.4], "O52": [3.75, 9.04, 2.74], "O58": [8.3, 0.62, 4.65], "O63": [7.94, 8.29, 10.15], "O64": [4.74, 2.29, -0.18], "O66": [5.89, 10.46, 9.89], "O71": [11.28, 4.88, 1.63], "O72": [0.44, 4.27, 4.6], "O74": [6.08, 6.84, 3.02], "O76": [3.12, 9.64, 5.75], "O77": [7.92, 4.61, 4.35], "O81": [8.13, 5.96, 13.5], "O83": [3.94, 12.27, 3.07], "O89": [2.01, 1.22, 0.99], "O90": [5.86, -0.43, 0.11], "O91": [2.98, 10.33, 12.42], "O92": [4.31, 4.43, 1.79], "O93": [7.87, 8.31, 4.76], "O96": [4.59, 6.69, 11.7], "O98": [10.1, 2.48, 3.17], "O99": [6.48, 8.92, 0.58], "O101": [0.04, 10.79, 7.02], "O102": [2.41, 2.78, 3.33], "O103": [7.91, 3.01, 0.95], "N106": [-1.2, 6.01, -1.04]}}]}